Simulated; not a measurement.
{"formula": "Ga3V8Mo4S24", "space_group": "P1", "property": "magnetic ground state among collinear orders", "method": {"name": "r²SCAN", "program": "dft", "known_error": "On insulators without a U in our tests, it told rightly whether a magnet has a net moment or is an antiferromagnet in 124 of 135, missed measured ordered moments by 0.4 μB on average, and gave an order to 9 of 22 that really have none. Its competing phases and elements may have used any of our builds. Put on one zero, their energies agreed within 0.13 meV per atom in nine of ten, but about one magnetic run in fifty ended in another state."}, "notes": ["The moments are spins alone, and a site's is that within a sphere whose radius is about 0.4 of its atom's shortest bond.", "A label such as V1 counts that element's sites, in the structure's order."], "caution": "Some of these results are doubtful; see the notes after them.", "structure": {"cell": {"a": 6.846, "b": 9.728, "c": 11.918, "alpha": 113.5, "beta": 106.23, "gamma": 91.01}, "sites": [["Ga", "1a", 0, 0, 0], ["Ga", "1a", 0.3337, 0.33, 0.6655], ["Ga", "1a", 0.6653, 0.6653, 0.3324], ["V", "1a", 0.0733, 0.4641, 0.1417], ["V", "1a", 0.1182, 0.9339, 0.6667], ["V", "1a", 0.2525, 0.6462, 0.5206], ["V", "1a", 0.4534, 0.2721, 0.3315], ["V", "1a", 0.5974, 0.9874, 0.1895], ["V", "1a", 0.7406, 0.129, 0.4748], ["V", "1a", 0.7872, 0.6066, 0.9986], ["V", "1a", 0.932, 0.3221, 0.8559], ["Mo", "1a", 0.1897, 0.5943, 0.9984], ["Mo", "1a", 0.3968, 0.7967, 0.8008], ["Mo", "1a", 0.5328, 0.93, 0.6686], ["Mo", "1a", 0.8559, 0.2586, 0.3312], ["S", "1a", 0.0596, 0.1932, 0.6654], ["S", "1a", 0.0623, 0.6985, 0.6624], ["S", "1a", 0.0704, 0.7108, 0.1753], ["S", "1a", 0.0826, 0.2217, 0.1807], ["S", "1a", 0.234, 0.3697, 0.4829], ["S", "1a", 0.2378, 0.8696, 0.4934], ["S", "1a", 0.2486, 0.3588, 0.9993], ["S", "1a", 0.264, 0.8597, 0.999], ["S", "1a", 0.3909, 0.527, 0.3316], ["S", "1a", 0.4089, 0.0511, 0.8401], ["S", "1a", 0.4132, 0.037, 0.3321], ["S", "1a", 0.4162, 0.5541, 0.8459], ["S", "1a", 0.5602, 0.2, 0.1545], ["S", "1a", 0.5671, 0.7066, 0.1501], ["S", "1a", 0.5849, 0.692, 0.6606], ["S", "1a", 0.6013, 0.1927, 0.666], ["S", "1a", 0.7245, 0.8616, 0.998], ["S", "1a", 0.7366, 0.3752, 0.5079], ["S", "1a", 0.7469, 0.3717, 0.9985], ["S", "1a", 0.7526, 0.8881, 0.5138], ["S", "1a", 0.8934, 0.5349, 0.8216], ["S", "1a", 0.9052, 0.0422, 0.8186], ["S", "1a", 0.9148, 0.0226, 0.3318], ["S", "1a", 0.9282, 0.5235, 0.3305]], "relaxed_in": "r²SCAN", "starting_structure": "a calculated one from the Materials Project"}, "values": {"magnetic_order": "ferrimagnetic", "kind_of_order_is_decided_in_this_method": false, "net_moment_μB_per_formula_unit": 7.0, "magnetisation_T": 0.12, "site_moments_μB": {"V1": 0.85, "V2": 1.08, "V3": 1.4, "V4": 0.86, "V5": 0.84, "V6": 0.85, "V7": 0.85, "V8": 0.85, "Mo1": -0.49, "Mo2": 0.05, "Mo3": 0.1, "Mo4": -0.49, "S1": -0.03, "S2": -0.05, "S3": -0.05, "S6": -0.06, "S7": -0.05, "S9": -0.03, "S11": -0.06, "S13": -0.05, "S18": -0.05, "S19": -0.06, "S21": -0.05, "S23": -0.05}, "list_of_orders": [{"order": "spins opposed in all of the Mo4–V5 pairs at 2.75 Å, none of the V1–V3 pairs at 3.93 Å, none of the V3–V4 pairs at 3.95 Å, none of the V6–V8 pairs at 3.96 Å, none of the V5–V7 pairs at 3.96 Å and none of the Mo4–V3 pairs at 4.01 Å", "energy_meV_per_magnetic_atom": -0.1}, {"order": "the ground state's order (spins opposed in all of the Mo4–V5 pairs at 2.75 Å, none of the V1–V3 pairs at 3.93 Å, none of the V3–V4 pairs at 3.95 Å, none of the V6–V8 pairs at 3.96 Å, none of the V5–V7 pairs at 3.96 Å and all of the Mo4–V3 pairs at 4.01 Å)", "energy_meV_per_magnetic_atom": 0}, {"order": "spins opposed in all of the Mo4–V5 pairs at 2.75 Å, none of the V1–V3 pairs at 3.93 Å, all of the V3–V4 pairs at 3.95 Å, none of the V6–V8 pairs at 3.96 Å, none of the V5–V7 pairs at 3.96 Å and all of the Mo4–V3 pairs at 4.01 Å", "energy_meV_per_magnetic_atom": 1.2}]}, "ground_state": {"method": "r²SCAN", "program": "dft", "energy_above_hull_meV_per_atom": 25}, "notes_on_the_results": {"notes": ["By their coarse meshes of k-points, the list's energies can be several meV off.", "The magnetic order is undecided, since the lowest states are too close to rank with confidence. One of them has opposed spins and no net moment, and the values are for another.", "No state is clearly lower than this one, of those found from 52 collinear starts. The list's distances and energies, per V, are from rougher runs with fewer k-points, on the structure relaxed from parallel spins. With the two compared states relaxed and with the full k-points, the lowest of them lies 0.4 meV per V below this state, which is too little to count. Some spins of a parallel start turned over by themselves, so there is no relaxed parallel state to compare with. The list leaves out further states, from +1.4 up.", "Without a U, the gap in r²SCAN of a compound with moments on an open d shell can be several times too narrow."]}}